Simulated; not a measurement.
{"formula": "VW2Mo2", "space_group": "C2/m", "property": "orbital make-up of the electronic states", "method": {"name": "r²SCAN, with Löwdin's projections of the states", "program": "our DFT code", "known_error": "In our tests on 61 crystals, our DFT code and VASP agreed within 0.05 eV on a centre and 1 point on a share nine times in ten, but another choice of orbitals often changes a share by 10 to 60% of itself, and typically moves a centre by 0.1 eV, or by 0.3 for an early metal's d and 0.7 for a metal's p."}, "notes": ["Our DFT code projects the states on free atoms' orbitals, made orthogonal by Löwdin's method, and our own script averages over energy, so counts and shares are approximate.", "A shell's centre is the mean energy of the middle 80% of its filled states, over all its element's atoms, and its marks are the means around their 10% and 90% points. Its count includes its share of the bonds, so a formally empty shell has one too.", "Energies are from the Fermi level, and states are counted down to −17 eV. A shell may have gaps between its marks, so its centre is a mean and needn't be a level. Weight in a distant band can pull a mark far out, and the centre too.", "Densities of states are of both spins, and are converged to about 5%, except beside narrow peaks and in dips. Those at the Fermi level are averaged over about 0.1 eV, so beside a steep edge they take in its tail.", "The rest of the states lies in shells that aren't named, such as most elements' outer s, or in no orbital, as between the atoms. Most metals' empty p shells aren't projected on, so their neighbours' counts and shares take in part of that weight.", "These states are calculated without spin–orbit coupling, which would split W 5d."], "values": {"filled_shells": {"V 3d": {"electrons_per_atom": 3.8, "centre_eV": -1.74, "lower_mark_eV": -3.8, "upper_mark_eV": -0.5}, "W 5d": {"electrons_per_atom": 4.9, "centre_eV": -2.91, "lower_mark_eV": -4.9, "upper_mark_eV": -1.0}, "Mo 4d": {"electrons_per_atom": 5.2, "centre_eV": -2.75, "lower_mark_eV": -4.7, "upper_mark_eV": -1.1}}, "states_at_the_fermi_level_per_eV_per_atom": 0.43, "mean_states_per_eV_per_atom_in_ranges_from_the_fermi_level": {"−1.5 to 0 eV": 0.88, "−0.3 to 0 eV": 0.45, "0 to 0.3 eV": 0.43, "0 to 1.5 eV": 0.7}, "shares_at_the_fermi_level_percent": {"W 5d": 28, "Mo 4d": 28, "V 3d": 26, "the rest": 18}, "states_at_the_fermi_level_per_eV_per_atom_of_its_element": {"V 3d": 0.57, "W 5d": 0.3, "Mo 4d": 0.3}}, "structure": {"cell": {"a": 12.871, "b": 4.41, "c": 2.718, "beta": 98.17}, "sites": [["V", "2a", 0, 0, 0], ["W", "4i", 0.1981, 0, 0.7943], ["Mo", "4i", 0.4016, 0, 0.6021]], "relaxed_in": "r²SCAN", "starting_structure": "a calculated one from the Alexandria database"}, "ground_state": {"method": "r²SCAN", "program": "our DFT code", "energy_above_hull_meV_per_atom": 19, "magnetic_order": "none"}, "notes_on_the_results": {"notes": ["Within 1.5 eV of the Fermi level the density of states, per eV and atom and averaged over about 0.1 eV, is highest (1.37) at the lower end of that range. Within 1.5 eV of the Fermi level it is lowest (0.43) at +0.10 eV.", "The remaining notes are on the crystal's structure and ground state.", "Another structure of this formula, one built by analogy with a form of TiW₂Mo₂, in space group R-3m, lies 18 meV per atom below the crystal."]}, "run_times": {"this_property": ["Our DFT code, r²SCAN single point with density of states (5 atoms, 1,053 k-points, 6,144-point k-mesh for the density of states): 27 s on 16 vCPUs (AMD EPYC)."]}}